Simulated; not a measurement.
{"formula": "Rb3K2InCl6", "space_group": "C2/m", "property": "band gap", "method": {"name": "HSE06, without phonons or spin–orbit coupling, but for the values that name the coupling", "program": "dft"}, "notes": ["Coordinates of k are in the reciprocal axes of the conventional cell."], "values": {"band_gap_eV": 4.25, "gap_type": "indirect", "valence_top_at": "zone-boundary point k = (0.5, 0.5, −0.5)", "conduction_bottom_at": "zone-boundary point k = (1, 0, −0.5)", "least_direct_gap_eV": 4.37, "least_direct_gap_at": "zone-boundary point k = (1, 0, −0.5)", "band_gap_with_spin_orbit_eV": 4.23}, "structure": {"cell": {"a": 19.704, "b": 4.529, "c": 9.066, "beta": 102.84}, "sites": [["Rb", "2a", 0, 0, 0], ["Rb", "4i", 0.3355, 0, 0.6645], ["K", "4i", 0.3323, 0, 0.1643], ["In", "2c", 0, 0, 0.5], ["Cl", "4i", 0.166, 0, 0.5947], ["Cl", "4i", 0.1692, 0, 0.078], ["Cl", "4i", 0.4952, 0, 0.2517]], "relaxed_in": "r²SCAN+rVV10", "starting_structure": "a calculated one from the Alexandria database"}, "ground_state": {"method": "r²SCAN+rVV10", "program": "dft", "energy_above_hull_meV_per_atom": 39, "band_gap_eV": 3.64, "magnetic_order": "none"}, "notes_on_the_results": {"notes": ["The gap with spin–orbit coupling is HSE06's, less the 0.02 eV that the coupling takes from the gap in r²SCAN on this structure."], "on_the_method": {"known_error": "In our tests on ten ionic halides to which it gave 4 to 6 eV, HSE06 was 1.1 to 2.6 eV narrower than the measured band gap."}}, "run_times": {"this_property": ["HSE06 single point with band energies (12 atoms, 15 k-points, bands at 8 k-points): 9 s on 16 vCPUs (AMD EPYC).", "r²SCAN single point, 2 runs (12 atoms): 8 s (24 k-points) and 22 s (108 k-points) on 4 vCPUs (Intel Xeon).", "r²SCAN single point with band energies (12 atoms, 24 k-points, bands at 80 k-points): 20 s on 16 vCPUs (Intel Xeon).", "r²SCAN single point with band energies (12 atoms, 24 k-points, bands at 20 k-points): 12 s on 4 vCPUs (Intel Xeon).", "r²SCAN+SOC single point with band energies (12 atoms, 24 k-points, with a search for the band edges over many further k-points): 16 s on 16 vCPUs (Intel Xeon).", "Together these used 15 vCPU-minutes.", "Of these, the runs added for a study of the band edges with spin–orbit coupling (methods run: r²SCAN, r²SCAN+SOC) used 12 vCPU-minutes.", "A calculation may also rest on runs that weren't added for it."]}}